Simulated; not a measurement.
{"formula": "HfTi4Mn5", "space_group": "P4/mmm", "property": "plasma frequency and Fermi velocity", "method": {"name": "r²SCAN", "program": "The DFT code and BoltzTraP2 26.3.1", "known_error": "In our tests on 28 metals, its plasma frequencies missed the measured ones by 13% in the median and were mostly too high, most of all in the magnets Fe and FeSn, at 1.7 and 2.6 times the measured."}, "notes": ["BoltzTraP2 interpolated the bands from 144 irreducible k-points. The sums over the Fermi surface are at 300 K, without spin–orbit coupling. The plasma frequency is Drude's, unscreened. All electrons are taken to have one mean free path λ, which isn't calculated. Correlations that make electrons heavier are left out.", "These are the figures of the magnetic order that is given, and can change much with that order.", "The remaining notes are on the crystal's structure and ground state.", "r²SCAN can give a metal moments that are too large, or that the real one lacks, and can choose the wrong order.", "r²SCAN's large moments on Mn made several metals' volumes over 5% too large in our tests."], "structure": {"cell": {"a": 3.053, "c": 16.1}, "sites": [["Hf", "1a", 0, 0, 0], ["Ti", "2g", 0, 0, 0.2192], ["Ti", "2g", 0, 0, 0.4018], ["Mn", "1d", 0.5, 0.5, 0.5], ["Mn", "2h", 0.5, 0.5, 0.1194], ["Mn", "2h", 0.5, 0.5, 0.3107]], "relaxed_in": "r²SCAN", "starting_structure": "a calculated one from the Alexandria database"}, "values": {"plasma_frequency_eV": 4.25, "rms_fermi_velocity_1e5_m_per_s": 3.32, "resistivity_times_mean_free_path_1e-16_ohm_m2": 9.55, "lowest_plasma_frequency_eV": 2.25, "highest_plasma_frequency_eV": 4.95, "resistivity_times_mean_free_path_along_best_axis_1e-16_ohm_m2": 7.03, "resistivity_times_mean_free_path_along_worst_axis_1e-16_ohm_m2": 33.8, "spin_polarisation_of_current_percent": -33}, "ground_state": {"method": "r²SCAN", "program": "dft", "energy_above_hull_meV_per_atom": 34, "magnetic_order": "ferrimagnetic"}, "notes_on_the_results": {"notes": ["The plasma frequency is 4.95 eV in the ab plane and 2.25 along c, with a root mean square of 4.25.", "The resistivity times λ is 7.03 × 10⁻¹⁶ Ω m² in the ab plane and 33.8 along c, with a harmonic mean of 9.55.", "The mean plasma frequency is 2.45 eV for the majority spin and 3.47 eV for the minority spin, which add in squares. In these sums the two spins have 0.20 and 0.73 states per eV and atom, with root-mean-square velocities of 4.10 and 3.07 × 10⁵ m/s. With one relaxation time, the current's spin polarisation is 33%, in favour of the minority spin."]}, "run_times": {"this_property": ["r²SCAN single point with band energies, 3 runs (10 atoms, 576 k-points, spin-polarised): from 21 s (bands at 63 k-points) to 41 s (bands at 320 k-points) on 16 vCPUs (AMD EPYC), summing to 84 s.", "BoltzTraP2, band interpolation and Boltzmann transport, 2 runs (10 atoms, 25 bands): 9 s (63 irreducible k-points) and 9 s (144 irreducible k-points) on 4 vCPUs (AMD EPYC).", "Together these used 24 vCPU-minutes."]}}